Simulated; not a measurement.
{"formula": "C4H7KO6", "space_group": "Cc", "property": "refractive index and optical absorption", "method": {"name": "r²SCAN+rVV10 by independent particles, moved to HSE06's gap, without excitons, local fields, phonons or spin–orbit coupling", "program": "dft", "known_error": "In our tests on 54 crystals with direct gaps over 1.2 eV, it missed the refractive index measured below the gap by 3% on average, while Abbe numbers were about a quarter too high, and absorption near the edge was often only half the measured."}, "notes": ["The onsets share the error of HSE06's gap. In our tests on 19 crystals other than halides to which it gave over 6 eV, HSE06 missed the measured gap, mostly an edge of absorption, by 0.65 eV on average, and was usually too narrow.", "The remaining notes are on the crystal's structure and ground state.", "The gap in r²SCAN+rVV10 is typically 20 to 30% too narrow, by our tests."], "values": {"refractive_index_at_long_wavelengths": 1.55, "electronic_permittivity": 2.39, "refractive_index_at_589_nm": 1.56, "refractive_index_at_589_nm_by_polarisation": {"along b": 1.54, "at 11° from a": 1.57, "at 21° from c": 1.57}, "birefringence_at_long_wavelengths": 0.036, "birefringence_at_589_nm": 0.038, "abbe_number": 65, "onset_of_direct_absorption_at_1_per_μm_eV": 6.48, "onset_above_band_gap_eV": 0.13, "onset_of_direct_absorption_at_10_per_μm_eV": 6.65, "direct_absorption_at_589_nm_per_μm": 0, "efficiency_of_an_ideal_solar_cell_0.5_μm_thick_by_direct_absorption_percent": 0.0}, "structure": {"cell": {"a": 10.377, "b": 10.303, "c": 7.541, "beta": 121.08}, "sites": [["K", "4a", 0.0027, 0.0634, 0.0018], ["H", "4a", 0.0326, 0.3095, 0.6596], ["H", "4a", 0.157, 0.4378, 0.6864], ["H", "4a", 0.1744, 0.3237, 0.2513], ["H", "4a", 0.2821, 0.0542, 0.7719], ["H", "4a", 0.3632, 0.2801, 0.7964], ["H", "4a", 0.3126, 0.104, 0.0829], ["H", "4a", 0.4237, 0.121, 0.325], ["C", "4a", 0.1488, 0.3436, 0.7464], ["C", "4a", 0.1865, 0.2313, 0.4896], ["C", "4a", 0.2026, 0.3565, 0.9753], ["C", "4a", 0.247, 0.2445, 0.7201], ["O", "4a", 0.1038, 0.142, 0.3868], ["O", "4a", 0.1055, 0.3313, 0.0279], ["O", "4a", 0.2263, 0.3273, 0.4145], ["O", "4a", 0.2367, 0.127, 0.8086], ["O", "4a", 0.3285, 0.082, 0.2189], ["O", "4a", 0.3352, 0.388, 0.0974]], "relaxed_in": "r²SCAN+rVV10", "starting_structure": "a measured one from the Crystallography Open Database"}, "ground_state": {"method": "r²SCAN+rVV10", "program": "dft", "energy_above_hull_meV_per_atom": 103, "magnetic_order": "none"}, "notes_on_the_results": {"notes": ["Every transition is moved up by 1.37 eV, which makes the least direct gap 6.45 eV, as in HSE06. The band gap in HSE06 is 6.36 eV, and without phonons nothing is absorbed between the two.", "The transition across r²SCAN+rVV10's least direct gap, at Γ, is weak: its Kane energy 2|p|²/m is 0.12 eV, as a mean over polarisations. The first transition at that point whose mean Kane energy is 1 eV or more lies 1.97 eV higher.", "Some polarisation reaches 1 per μm at 6.45 eV, and at 6.76 eV all of them do, a spread of 0.31 eV. The first polarisation lies at 28° from a and the last nearly perpendicular to the bc plane, 50° apart.", "Up to 13 eV, the mean ε₂, smoothed, has 5 peaks, of which the lowest in energy and the most prominent are 0.50 at 6.7 eV, 0.89 at 7.5 eV, 3.4 at 8.4 eV and 1.4 at 10.2 eV."]}, "run_times": {"this_property": ["HSE06 single point with band energies (36 atoms, 18 k-points, bands at 5 k-points): 36 s on 16 vCPUs (AMD EPYC).", "r²SCAN+rVV10 single point with independent-particle optics, 2 runs (36 atoms, 48 k-points): 26 s (1 k-point for the optics, 58 empty bands) and 2.4 min (86 empty bands) on 16 vCPUs (AMD EPYC).", "Together these used 54 vCPU-minutes."]}}